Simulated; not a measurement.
{"formula": "Ti5Si3B", "space_group": "P6_3/mcm", "property": "Bader charges", "method": {"name": "r²SCAN, with Bader's analysis of the density", "program": "our DFT code", "known_error": "In our tests on over 100 crystals, our DFT code's and VASP's mean charges of an element differed by 0.01 e in the median, and by about 0.3 e at most, in perchlorates, where our DFT code's match a calculation with all the electrons."}, "notes": ["Sites are numbered by element in the order of the structure's list, and are given only where an element's atoms differ by 0.05 e or more.", "A Bader charge is not an oxidation state: in a salt it's usually smaller, and in an alloy it also counts how the atoms share the space.", "Our own script averages the atoms' charges, and gives any maximum of the density on a bond between two like atoms of a non-metal or metalloid to those atoms.", "Electrons between the atoms, as in an electride, count as an atom's unless the density has a maximum there."], "values": {"mean_charges_e": {"Ti": 1.27, "Si": -1.62, "B": -1.5}, "charges_of_unlike_sites_e": {"Ti1": 1.11, "Ti2": 1.38}, "mean_basin_volumes_Å3": {"Ti": 10.1, "Si": 20.8, "B": 12.7}}, "structure": {"cell": {"a": 7.519, "c": 5.126}, "sites": [["Ti", "4d", "1/3", "2/3", 0], ["Ti", "6g", 0.2449, 0, 0.25], ["Si", "6g", 0.6012, 0, 0.25], ["B", "2b", 0, 0, 0]], "relaxed_in": "r²SCAN", "starting_structure": "a calculated one from the Open Quantum Materials Database"}, "ground_state": {"method": "r²SCAN", "program": "our DFT code", "energy_above_hull_meV_per_atom": 33, "magnetic_order": "none"}, "run_times": {"this_property": ["Our DFT code, r²SCAN single point with Bader charges (18 atoms, 490 k-points): 38 s on 4 vCPUs (AMD EPYC)."]}}